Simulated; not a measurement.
{"formula": "Al7BN8", "space_group": "Cm", "property": "a dopant's or impurity's charge states, levels and formation energy", "of": {"defect": "interstitial Pt"}, "series": ["Guests between the atoms in Al7BN8 (Cm)", "Pt between the atoms in different crystals"], "results": {"r²SCAN": {"method": {"name": "r²SCAN supercell at one k-point, searched from several starting structures in PBEsol, corrected for its size, and set against HSE06's band edges, with the energies of the states that are stable or nearly so from a larger supercell of 240 atoms", "program": "VASP 6.6.1 for the supercells and the alignment of the band edges, and our DFT code for the host's permittivities, gap in HSE06 and competing phases, with our own scripts for the search, the relaxations and the size correction", "known_error": "As it's run here, against 10 measured levels of interstitials (all in Si or Ge), this method was 0.08 eV off on average, or 7% of the gap (18% at worst), where guessing mid-gap is 27% off. Any that it didn't find in the gap (2) count as at its edge. That passed our mark. As it's run here, against 33 measured levels of 4d and 5d metals on a site (21 in Si or Ge), this method was 0.18 eV off on average, or 14% of the gap (35% at worst), and mostly too high, where guessing mid-gap is 26% off. Any that it didn't find in the gap (5) count as at its edge. That passed our mark. The tests of the method as it's run here weren't blind: the calculation, and our rules for which values count, were refined after results on those cases had been seen, though nothing was fitted to them. Formation energies were checked only for 8 interstitial 3d metals in Si, and were 0.43 eV (16%) from measured ones on average, and mostly too low.", "formation_energies": "They are VASP's, all lowered by 0.07 eV, which is our DFT code's difference from it on single points at a charge of 0, each with its own elements. That is because VASP's PAW files here are lighter."}, "values": {"host_band_gap_in_HSE06_eV": 5.08, "stable_charges": [4, 2, 1, 0, -2], "further_charges_may_be_stable": true, "transition_levels": [{"charges": "+4/+2", "above_valence_band_eV": 0.53, "below_conduction_band_eV": 4.56}, {"charges": "+2/+1", "above_valence_band_eV": 0.96, "below_conduction_band_eV": 4.13}, {"charges": "+1/0", "above_valence_band_eV": 1.49, "below_conduction_band_eV": 3.59}, {"charges": "0/-2", "above_valence_band_eV": 4.62, "below_conduction_band_eV": 0.46}], "formation_energy_with_fermi_level_at_valence_band_top_eV": {"+4": 0.17, "+3": 1.49, "+2": 1.23, "+1": 2.19, "0": 3.68, "-1": 8.39, "-2": 12.92, "-3": 18.32, "-4": 23.47}, "formation_energy_with_fermi_level_in_mid_gap_eV": 3.68, "growth_for_these_energies": {"favours_the_defect": "most", "chemical_potentials_from_elements_at_0_K_eV": {"Pt": -0.25}, "in_equilibrium_with": ["the phases into which the crystal would decompose, in its place", "N₂ gas at 1000 K and 1 bar", "solid Pt₂Al from the Materials Project", "solid AlN from the Materials Project"]}, "unpaired_electrons": {"+4": 0, "+2": 0, "+1": 1, "0": 0, "-2": 0}, "capture_of_a_carrier": {"charge_before": 1, "captures": "electron", "zero_phonon_line_eV": 3.59, "relaxation_energy_eV": 0.81, "mean_phonon_energy_meV": 80, "huang_rhys_factor": 10.1, "classical_barrier_to_nonradiative_capture_eV": 2.4, "emission_peak_if_radiative_eV": 2.79, "emission_width_at_300_K_eV": 0.63}}, "bader_charges": {"method": "Bader's partition of r²SCAN's density in our DFT code, on VASP's structures and spins, in units of e. They are usually much smaller than formal charges.", "by_the_cell's_charge": {"+4": {"guest": 0.9, "nearest_neighbours": [{"element": "N", "count": 6, "mean_charge": -2.09, "in_the_perfect_crystal": -2.47}]}, "+2": {"guest": 0.09, "nearest_neighbours": [{"element": "B", "count": 1, "mean_charge": 2.04, "in_the_perfect_crystal": 2.16}, {"element": "N", "count": 3, "mean_charge": -1.96, "in_the_perfect_crystal": -2.43}]}, "+1": {"guest": -0.21, "nearest_neighbours": [{"element": "Al", "count": 4, "mean_charge": 2.51, "in_the_perfect_crystal": 2.5}, {"element": "B", "count": 1, "mean_charge": 2.06, "in_the_perfect_crystal": 2.16}, {"element": "N", "count": 2, "mean_charge": -2.1, "in_the_perfect_crystal": -2.39}]}, "0": {"guest": -0.62, "nearest_neighbours": [{"element": "Al", "count": 4, "mean_charge": 2.51, "in_the_perfect_crystal": 2.5}, {"element": "B", "count": 1, "mean_charge": 2.02, "in_the_perfect_crystal": 2.16}, {"element": "N", "count": 2, "mean_charge": -2.12, "in_the_perfect_crystal": -2.39}]}, "−2": {"guest": -1.57, "nearest_neighbours": [{"element": "Al", "count": 3, "mean_charge": 2.48, "in_the_perfect_crystal": 2.5}, {"element": "B", "count": 1, "mean_charge": 1.78, "in_the_perfect_crystal": 2.16}, {"element": "N", "count": 1, "mean_charge": -2.31, "in_the_perfect_crystal": -2.39}]}}}, "second_code": {"method": "Our DFT code repeated the stable states in r²SCAN as single points on VASP's structures and spins, with its own PAW files and its own energies of the elements. It then searched each for a lower electronic state, with the spin free and the atoms held. The structures, the band edges, any change in a larger supercell and any hydrogen-like estimate are taken from the first calculation, so those aren't checked.", "levels_above_valence_band": {"(+4/+2)": {"VASP_eV": 0.53, "dft_eV": 0.52, "difference_as_percent_of_the_gap": -0.1}, "(+2/+1)": {"VASP_eV": 0.96, "dft_eV": 0.94, "difference_as_percent_of_the_gap": -0.4}, "(+1/0)": {"VASP_eV": 1.49, "dft_eV": 1.49, "difference_as_percent_of_the_gap": -0.1}, "(0/−2)": {"VASP_eV": 4.62, "dft_eV": 4.62, "difference_as_percent_of_the_gap": 0.0}}, "formation_energy_from_the_elements_in_mid_gap": {"VASP_eV": 3.5, "dft_eV": 3.44, "difference_as_percent": -1.9}, "search_by_charge": {"+4": "It found no state more than 0.05 eV lower.", "+2": "It found no state more than 0.05 eV lower.", "+1": "It found no state more than 0.05 eV lower.", "0": "It found no state more than 0.05 eV lower.", "−2": "It found no state more than 0.05 eV lower."}}, "g0w0": {"method": "Our DFT code ran G₀W₀ from r²SCAN, without spin–orbit coupling, on the host's own cell, with a k-mesh of 3×3×3, and on the defect's closed shells, with the supercell's 96 sites and one k-point. A closed shell's quasiparticle gives the level with the atoms held, and our own code corrects that for the cell's size, taking its charge as a point. VASP's energy of the relaxation that follows is added where an electron leaves, and subtracted where one arrives. A level that takes several electrons at once is the mean of its steps. These levels weren't converged in the cell's size or checked against measurements, and a d or f level can depend strongly on the functional from which G₀W₀ starts.", "host's_gap_eV": 5.84, "levels": {"(+4/+2)": {"r²SCAN's_level_as_percent_of_HSE06's_gap": 10, "G₀W₀'s_level_above_its_valence_band_eV": 0.55, "as_percent_of_its_gap": 9, "steps": [{"from_charge": 4, "to_charge": 3, "G₀W₀'s_level_with_the_atoms_held_eV": 2.75, "r²SCAN's_relaxation_energy_eV": 1.19, "change_in_a_larger_supercell_eV": -0.17}, {"from_charge": 2, "to_charge": 3, "G₀W₀'s_level_with_the_atoms_held_eV": -0.35, "r²SCAN's_relaxation_energy_eV": 0.54, "change_in_a_larger_supercell_eV": -0.48}]}, "(+2/+1)": {"r²SCAN's_level_as_percent_of_HSE06's_gap": 19, "G₀W₀'s_level_above_its_valence_band_eV": 1.08, "as_percent_of_its_gap": 19, "steps": [{"from_charge": 2, "to_charge": 1, "G₀W₀'s_level_with_the_atoms_held_eV": 2.36, "r²SCAN's_relaxation_energy_eV": 1.57, "change_in_a_larger_supercell_eV": 0.29}]}, "(+1/0)": {"r²SCAN's_level_as_percent_of_HSE06's_gap": 29, "G₀W₀'s_level_above_its_valence_band_eV": 1.56, "as_percent_of_its_gap": 27, "steps": [{"from_charge": 0, "to_charge": 1, "G₀W₀'s_level_with_the_atoms_held_eV": 0.83, "r²SCAN's_relaxation_energy_eV": 0.7, "change_in_a_larger_supercell_eV": 0.03}]}, "(0/−2)": {"r²SCAN's_level_as_percent_of_HSE06's_gap": 91, "G₀W₀'s_level_above_its_valence_band_eV": 4.93, "as_percent_of_its_gap": 84, "steps": [{"from_charge": 0, "to_charge": -1, "G₀W₀'s_level_with_the_atoms_held_eV": 6.13, "r²SCAN's_relaxation_energy_eV": 0.99, "change_in_a_larger_supercell_eV": -0.02}, {"from_charge": -2, "to_charge": -1, "G₀W₀'s_level_with_the_atoms_held_eV": 2.98, "r²SCAN's_relaxation_energy_eV": 1.59, "change_in_a_larger_supercell_eV": 0.17}]}}}}, "HSE06": {"method": {"name": "HSE06 supercell at one k-point, with the atoms relaxed from where r²SCAN left them after a search in PBEsol, and corrected for its size, with r²SCAN's changes of energy in a larger supercell of 240 atoms", "program": "Our DFT code, after the semilocal runs in VASP 6.6.1, with our own scripts for the search, the relaxations and the size correction", "known_error": "As it's run here, against 9 measured levels of interstitials (all in Si or Ge), this method was 0.13 eV off on average, or 12% of the gap (28% at worst), where guessing mid-gap is 26% off. Any that it didn't find in the gap (2) count as at its edge. That missed our pass mark, since it lacked over a fifth of the levels. It gave no value for 1 more. As it's run here, against 33 measured levels of 4d and 5d metals on a site (21 in Si or Ge), this method was 0.12 eV off on average, or 10% of the gap (32% at worst), and mostly too high, where guessing mid-gap is 26% off. Any that it didn't find in the gap (6) count as at its edge. That passed our mark. The tests of the method as it's run here weren't blind: the calculation, and our rules for which values count, were refined after results on those cases had been seen, though nothing was fitted to them."}, "values": {"host_band_gap_eV": 5.04, "stable_charges": [4, 2, 1, 0, -2], "further_charges_may_be_stable": true, "transition_levels": [{"charges": "+4/+2", "above_valence_band_eV": 0.51, "below_conduction_band_eV": 4.53}, {"charges": "+2/+1", "above_valence_band_eV": 0.78, "below_conduction_band_eV": 4.27}, {"charges": "+1/0", "above_valence_band_eV": 1.34, "below_conduction_band_eV": 3.71}, {"charges": "0/-2", "above_valence_band_eV": 4.58, "below_conduction_band_eV": 0.47}], "capture_of_a_carrier": {"charge_before": 1, "captures": "electron", "zero_phonon_line_eV": 3.71, "relaxation_energy_eV": 0.87, "mean_phonon_energy_meV": 81, "huang_rhys_factor": 10.8, "classical_barrier_to_nonradiative_capture_eV": 2.31, "emission_peak_if_radiative_eV": 2.84, "emission_width_at_300_K_eV": 0.65}}}, "DD-RSH-CAM": {"method": {"name": "DD-RSH-CAM supercell at one k-point, with the atoms relaxed from where r²SCAN left them after a search in PBEsol, and corrected for its size, with r²SCAN's changes of energy in a larger supercell of 240 atoms", "program": "Our DFT code, after the semilocal runs in VASP 6.6.1, with our own scripts for the search, the relaxations and the size correction", "known_error": "As it's run here, against 9 measured levels of interstitials (all in Si or Ge), this method was 0.23 eV off on average, or 20% of the gap (54% at worst), and mostly too high, where guessing mid-gap is 26% off. Any that it didn't find in the gap (2) count as at its edge. That missed our pass mark, since it lacked over a fifth of the levels. It gave no value for 1 more. As it's run here, against 31 measured levels of 4d and 5d metals on a site (21 in Si or Ge), this method was 0.17 eV off on average, or 13% of the gap (32% at worst), and mostly too high, where guessing mid-gap is 25% off. Any that it didn't find in the gap (6) count as at its edge. That passed our mark. It gave no value for 2 more. The tests of the method as it's run here weren't blind: the calculation, and our rules for which values count, were refined after results on those cases had been seen, though nothing was fitted to them."}, "values": {"host_band_gap_eV": 5.89, "stable_charges": [4, 2, 1, 0, -2, -4], "further_charges_may_be_stable": true, "transition_levels": [{"charges": "+4/+2", "above_valence_band_eV": 1.09, "below_conduction_band_eV": 4.81}, {"charges": "+2/+1", "above_valence_band_eV": 1.24, "below_conduction_band_eV": 4.66}, {"charges": "+1/0", "above_valence_band_eV": 1.91, "below_conduction_band_eV": 3.98}, {"charges": "0/-2", "above_valence_band_eV": 5.26, "below_conduction_band_eV": 0.63}, {"charges": "-2/-4", "above_valence_band_eV": 5.69, "below_conduction_band_eV": 0.21}], "capture_of_a_carrier": {"charge_before": 1, "captures": "electron", "zero_phonon_line_eV": 3.98, "relaxation_energy_eV": 0.92, "mean_phonon_energy_meV": 82, "huang_rhys_factor": 11.3, "classical_barrier_to_nonradiative_capture_eV": 2.53, "emission_peak_if_radiative_eV": 3.06, "emission_width_at_300_K_eV": 0.67}}}}, "agreement": "The functionals r²SCAN, HSE06 and DD-RSH-CAM agree that this defect can turn positive (a donor level) or negative (an acceptor level), but not on its charges: in r²SCAN and HSE06 it is stable at a charge of +4, +2, +1, 0 and −2; in DD-RSH-CAM at +4, +2, +1, 0, −2 and −4. A level counts here however deep it is, and needn't dope the crystal. Further charges may be stable in each. Of the levels that can be compared, (+4/+2) differs most: r²SCAN, HSE06 and DD-RSH-CAM put it 10%, 10% and 19% of the way up their gaps, and differ by 9% of the gap. These results aren't independent: the hybrids start from r²SCAN's structures and spins, or from each other's, and try no other charge, and r²SCAN takes HSE06's band edges.", "formation_energy_from_the_elements_in_mid_gap": {"about": "The guest comes from its element at 0 K, and any atom that it replaces returns to its own, so no compound limits their chemical potentials. The Fermi level is in the middle of HSE06's gap, and each method has its own lowest charge there. The elements have r²SCAN's structures and magnetic orders in each method, but for weak moments and moves worth under 0.05 eV, and any change that r²SCAN found in a larger supercell is added in each. Unless it's noted otherwise, the r²SCAN and rev-vdW-DF2 values are VASP's, shifted by our DFT code's difference from it on single points in r²SCAN. The HSE06 value comes from the same code and supercells as its levels, with no dispersion forces. The rev-vdW-DF2 value comes from single points in VASP on r²SCAN's structures and spins, at each charge within 0.5 eV of the lowest in r²SCAN. HSE06's and rev-vdW-DF2's formation energies haven't been checked against measurements. HSE06's value rests on elemental Pt, and a hybrid is poorly suited to a metal with partly filled d bands.", "r²SCAN": {"program": "VASP, shifted towards our DFT code", "charge": 0, "energy_eV": 3.44}, "HSE06": {"program": "our DFT code", "charge": 0, "energy_eV": 3.12, "by_charge_with_fermi_level_at_valence_band_top_eV": {"+4": -0.01, "+2": 1.01, "+1": 1.78, "0": 3.12, "−2": 12.28}}, "rev-vdW-DF2": {"program": "VASP, shifted towards our DFT code", "charge": 0, "energy_eV": 3.67}, "agreement": {"on_the_sign": "they agree", "spread_eV": 0.55, "spread_as_percent_of_the_mean_size": 16}}, "explaining_quantities": {"about": "These are for the first supercell, and the charges that came out stable, except those whose energy is only an estimate. Each functional relaxes from the last one's structure, and stops once it's predicted to gain under 8 meV more (16 in r²SCAN, after its first step), so distances may be a few hundredths of an Å off its own minimum, or still the last one's. One k-point can split bonds that should be equal, by as much as 6% for a soft centre in a narrow gap, and so a splitting of that size doesn't show a real distortion. A guest's move off its site may be false too. Orbitals are Kohn–Sham ones at the supercell's one k-point, which misses the band edges, and count from that functional's own valence-band top with no correction for the cell's charge, so they aren't transition levels. The nearest atoms needn't all be bonded.", "host_band_edges_on_r²SCAN's_structure_with_the_mean_potentials_aligned": {"r²SCAN": {"valence_band_top_eV": 0.0, "conduction_band_bottom_eV": 4.35}, "HSE06": {"valence_band_top_eV": -0.65, "conduction_band_bottom_eV": 4.43}}, "host_static_permittivity_in_r²SCAN_principal_values": [8.9, 9.5, 9.6], "r²SCAN": {"moments_and_shares": "within VASP's atomic spheres", "by_charge": {"+4": {"nearest_atoms_Å": {"N": [2.1, 2.1, 2.12, 2.16, 2.2, 2.21], "Al": [2.59, 2.6, 2.61]}, "largest_move_of_a_host_atom_Å": 1.08, "the_cell's_moment_μB": 0, "highest_filled_orbital": {"eV": -0.22, "percent_on_the_guest": 3}, "lowest_empty_orbital": {"eV": 2.64, "percent_on_the_guest": 55}}, "+2": {"nearest_atoms_Å": {"N": [1.82, 2.17, 2.17], "B": [2.0]}, "largest_move_of_a_host_atom_Å": 0.99, "the_cell's_moment_μB": 0, "highest_filled_orbital": {"eV": 0.22, "percent_on_the_guest": 40}, "lowest_empty_orbital": {"eV": 1.53, "percent_on_the_guest": 49}}, "+1": {"nearest_atoms_Å": {"B": [1.91], "N": [2.06, 2.06, 2.47]}, "largest_move_of_a_host_atom_Å": 0.78, "the_cell's_moment_μB": 1, "moment_on_the_guest_μB": 0.47, "highest_filled_orbital": {"eV": 0.32, "percent_on_the_guest": 44}, "lowest_empty_orbital": {"eV": 1.23, "percent_on_the_guest": 58}}, "0": {"nearest_atoms_Å": {"B": [1.89], "N": [2.06, 2.07], "Al": [2.45]}, "largest_move_of_a_host_atom_Å": 0.79, "the_cell's_moment_μB": 0, "highest_filled_orbital": {"eV": 0.8, "percent_on_the_guest": 56}, "lowest_empty_orbital": {"eV": 4.67, "percent_on_the_guest": 13}}, "-2": {"nearest_atoms_Å": {"B": [1.92], "N": [2.25], "Al": [2.32, 2.32, 2.34]}, "largest_move_of_a_host_atom_Å": 1.93, "the_cell's_moment_μB": 0, "highest_filled_orbital": {"eV": 2.02, "percent_on_the_guest": 34}, "lowest_empty_orbital": {"eV": 5.05, "percent_on_the_guest": 23}}}}, "HSE06": {"moments_and_shares": "Hirshfeld's and Voronoi's, in our DFT code", "by_charge": {"+4": {"nearest_atoms_Å": {"N": [2.07, 2.07, 2.09, 2.14, 2.18, 2.19]}, "largest_move_of_a_host_atom_Å": 1.08, "the_cell's_moment_μB": 0, "highest_filled_orbital": {"eV": -0.25, "percent_on_the_guest": 2}, "lowest_empty_orbital": {"eV": 3.77, "percent_on_the_guest": 41}}, "+2": {"nearest_atoms_Å": {"N": [1.82, 2.14, 2.14], "B": [2.01]}, "largest_move_of_a_host_atom_Å": 1.01, "the_cell's_moment_μB": 0, "highest_filled_orbital": {"eV": 0.26, "percent_on_the_guest": 26}, "lowest_empty_orbital": {"eV": 2.55, "percent_on_the_guest": 37}}, "+1": {"nearest_atoms_Å": {"B": [1.93], "N": [2.05, 2.05, 2.44]}, "largest_move_of_a_host_atom_Å": 0.78, "the_cell's_moment_μB": 1, "moment_on_the_guest_μB": 0.49, "highest_filled_orbital": {"eV": 0.45, "percent_on_the_guest": 31}, "lowest_empty_orbital": {"eV": 2.22, "percent_on_the_guest": 46}}, "0": {"nearest_atoms_Å": {"B": [1.9], "N": [2.06, 2.06], "Al": [2.46]}, "largest_move_of_a_host_atom_Å": 0.8, "the_cell's_moment_μB": 0, "highest_filled_orbital": {"eV": 0.89, "percent_on_the_guest": 40}, "lowest_empty_orbital": {"eV": 5.45, "percent_on_the_guest": 6}}, "-2": {"nearest_atoms_Å": {"B": [1.93], "N": [2.22], "Al": [2.31, 2.32, 2.35]}, "largest_move_of_a_host_atom_Å": 1.93, "the_cell's_moment_μB": 0, "highest_filled_orbital": {"eV": 2.27, "percent_on_the_guest": 21}, "lowest_empty_orbital": {"eV": 5.71, "percent_on_the_guest": 12}}}}, "DD-RSH-CAM": {"moments_and_shares": "Hirshfeld's and Voronoi's, in our DFT code", "by_charge": {"+4": {"nearest_atoms_Å": {"N": [2.07, 2.07, 2.09, 2.14, 2.18, 2.19]}, "largest_move_of_a_host_atom_Å": 1.09, "the_cell's_moment_μB": 0, "highest_filled_orbital": {"eV": -0.26, "percent_on_the_guest": 2}, "lowest_empty_orbital": {"eV": 4.8, "percent_on_the_guest": 40}}, "+2": {"nearest_atoms_Å": {"N": [1.82, 2.13, 2.14], "B": [2.02]}, "largest_move_of_a_host_atom_Å": 1.01, "the_cell's_moment_μB": 0, "highest_filled_orbital": {"eV": 0.3, "percent_on_the_guest": 26}, "lowest_empty_orbital": {"eV": 3.55, "percent_on_the_guest": 36}}, "+1": {"nearest_atoms_Å": {"B": [1.93], "N": [2.05, 2.05, 2.43]}, "largest_move_of_a_host_atom_Å": 0.77, "the_cell's_moment_μB": 1, "moment_on_the_guest_μB": 0.53, "highest_filled_orbital": {"eV": 0.48, "percent_on_the_guest": 29}, "lowest_empty_orbital": {"eV": 3.34, "percent_on_the_guest": 47}}, "0": {"nearest_atoms_Å": {"B": [1.9], "N": [2.06, 2.06], "Al": [2.46]}, "largest_move_of_a_host_atom_Å": 0.79, "the_cell's_moment_μB": 0, "highest_filled_orbital": {"eV": 0.97, "percent_on_the_guest": 39}, "lowest_empty_orbital": {"eV": 6.44, "percent_on_the_guest": 5}}, "-2": {"nearest_atoms_Å": {"B": [1.92], "N": [2.21], "Al": [2.32, 2.32, 2.34]}, "largest_move_of_a_host_atom_Å": 1.93, "the_cell's_moment_μB": 0, "highest_filled_orbital": {"eV": 2.54, "percent_on_the_guest": 22}, "lowest_empty_orbital": {"eV": 6.65, "percent_on_the_guest": 8}}, "-4": {"nearest_atoms_Å": {"B": [1.93], "N": [2.21], "Al": [2.32, 2.32, 2.34]}, "largest_move_of_a_host_atom_Å": 1.91, "the_cell's_moment_μB": 0, "highest_filled_orbital": {"eV": 3.19, "percent_on_the_guest": 0}, "lowest_empty_orbital": {"eV": 6.5, "percent_on_the_guest": 13}}}}}, "structure": {"host": {"relaxed_in": "r²SCAN", "relaxed_by": "our DFT code", "cell": {"a": 9.766, "b": 6.092, "c": 7.183, "beta": 132.7}, "sites": [["Al", "2a", 0, 0, 0], ["Al", "2a", 0.0951, 0, 0.6771], ["Al", "2a", 0.5158, 0, 0.004], ["Al", "4b", 0.2637, 0.2519, 0.5113], ["Al", "4b", 0.3422, 0.2447, 0.1726], ["B", "2a", 0.5887, 0, 0.6741], ["N", "2a", 0.3234, 0, 0.0039], ["N", "2a", 0.4203, 0, 0.671], ["N", "2a", 0.7938, 0, 0.9766], ["N", "2a", 0.9055, 0, 0.6749], ["N", "4b", 0.0727, 0.2707, 0.5221], ["N", "4b", 0.1504, 0.2458, 0.1743]], "starting_structure": "an ordered model of a disordered alloy, made by putting other elements into a structure from the Materials Project or the Crystallography Open Database and relaxing it with the learned potential PET-OMat"}, "defect_in_r²SCAN": {"supercell_vectors_Å": [[9.766, 0.0, 0.005], [4.883, -9.137, 0.003], [-0.018, 0.0, -10.558]], "the_16_nearest_atoms_from_the_guest_by_charge_Å": {"+4": [["N", -1.43, -1.27, 0.86], ["N", -1.43, 1.27, 0.86], ["N", -1.31, 0.0, -1.66], ["N", 1.36, 0.0, 1.67], ["N", 1.34, 1.5, -0.9], ["N", 1.34, -1.5, -0.9], ["Al", 1.67, 0.0, -1.98], ["Al", 1.73, -1.71, 0.91], ["Al", 1.74, 1.71, 0.91], ["B", -2.0, 0.0, 1.76], ["Al", -2.0, 1.55, -0.96], ["Al", -2.0, -1.55, -0.96], ["Al", 0.57, 0.0, 3.4], ["Al", 0.57, 2.99, -1.81], ["Al", 0.57, -2.99, -1.81], ["N", -1.33, 0.0, 3.29]], "+2": [["N", -0.63, 1.65, -0.44], ["B", -1.41, -0.4, 1.36], ["N", -0.29, -2.14, -0.2], ["N", 1.96, -0.51, 0.8], ["Al", 2.37, 1.18, -0.07], ["Al", 1.58, -2.14, -0.15], ["Al", -1.14, 1.16, -2.14], ["N", -0.7, -0.45, 2.64], ["N", -0.42, -0.43, -2.78], ["Al", 1.27, -0.45, 2.57], ["Al", -1.04, -1.98, -1.92], ["N", 2.03, 1.1, -1.88], ["N", -2.81, -0.45, 0.94], ["Al", -1.17, 2.8, 0.84], ["Al", 1.47, -0.44, -2.76], ["N", 2.02, -2.0, -1.91]], "+1": [["B", -1.02, 0.0, 1.62], ["N", 0.14, 2.04, -0.18], ["N", 0.14, -2.05, -0.19], ["N", 2.28, 0.0, 0.94], ["Al", -0.64, 1.65, -1.83], ["Al", -0.64, -1.65, -1.83], ["N", 0.03, 0.0, -2.55], ["Al", 1.97, -1.68, 0.03], ["Al", 1.97, 1.68, 0.03], ["N", -2.42, 0.0, 1.16], ["N", -0.25, 0.0, 2.85], ["Al", 1.7, 0.0, 2.73], ["Al", 1.94, 0.0, -2.58], ["N", -2.51, 1.51, -1.64], ["N", -2.51, -1.51, -1.64], ["N", 2.46, -1.55, -1.73]], "0": [["B", -0.92, 0.0, 1.65], ["N", 0.23, 2.05, -0.11], ["N", 0.23, -2.05, -0.12], ["Al", -0.56, 1.62, -1.75], ["Al", -0.56, -1.62, -1.75], ["N", 0.14, 0.0, -2.52], ["Al", 2.04, -1.6, 0.14], ["Al", 2.04, 1.6, 0.14], ["N", -2.37, 0.0, 1.28], ["N", 2.51, 0.0, 1.08], ["N", -0.15, 0.0, 2.91], ["Al", 2.03, 0.0, -2.49], ["N", -2.43, -1.51, -1.57], ["N", -2.43, 1.52, -1.57], ["Al", 1.82, 0.0, 2.8], ["Al", -2.96, -1.54, 0.23]], "-2": [["B", -0.66, -1.57, 0.88], ["N", 0.69, 1.87, -1.03], ["Al", -0.44, 0.55, -2.21], ["Al", 2.23, 0.56, -0.31], ["Al", -0.42, 2.22, 0.6], ["N", -2.26, -1.31, 0.74], ["N", 0.0, -1.29, 2.41], ["N", 0.05, -2.75, -0.1], ["Al", -2.74, 0.38, -0.19], ["N", 2.59, -1.06, 0.66], ["N", 0.19, 1.97, 2.36], ["N", -2.27, 1.97, 0.66], ["N", 0.19, -1.09, -2.92], ["N", -2.35, 0.4, -2.04], ["Al", 1.96, -2.59, -0.18], ["Al", 1.91, -1.13, 2.38]]}}}, "notes": {"on all the methods": ["Charges from +4 to −4 were calculated, in a supercell of 96 atoms whose images lie 9.8 Å apart. There, at one mean-value k-point, away from Γ, VASP relaxed 303 defect structures with PBEsol, and then, with r²SCAN, the best at each charge that the defect held. A relaxation stops, often at its first step in the second functional, once it is predicted to gain under 4 meV more in the first or 8 meV in the second (16 after its first step), and that gain is counted. One that runs out of steps may have up to 50 meV left. The size correction (after Kumagai and Oba) uses a static permittivity of 8.9 to 9.6 by axis. Of the structures in PBEsol, 168 began from random places, at charges of +4, +2, +1, 0, −1, −2 and −3, and one of these came to no usable end. An earlier best structure at each such charge was also relaxed further in PBEsol, towards a tolerance of 0.2 meV. Where PBEsol left other forms near the best there, the lowest few were relaxed in r²SCAN too. Last, 13 in PBEsol began from the best structure of a nearby charge. That stage, with its finds carried to nearby charges, lowered the first supercell's own state by 0.91 eV at −2, 0.74 eV at −3 and 1.82 eV at −4. Since the first supercell's size can decide between close structures, one more of them, at a charge of +2, was relaxed in r²SCAN in a larger one too. No clearly lower state came of that.", "No charge more positive than +4 was calculated, though it may reach one, so a level may be missing, and the formation energy too high.", "Only its likeliest places and some random ones were calculated, so a lower one may have been missed.", "A guest that takes a host atom's site, and leaves that atom between the others, can count as this defect too, but the search often misses such forms. The values aren't compared with those of the two as separate defects, which may cost less.", "Only the nearest neighbours are listed, so longer bonds may be left out.", "Every value leaves out spin–orbit coupling, which in r²SCAN hardly changes the host's gap. It is strong in the 5d shell of Pt, so any level or spin that involves that shell is less sure.", "The host was relaxed with its symmetry kept. On a coarser k-mesh that both codes took, VASP's gap with the supercell's PAW files differs from our DFT code's in HSE06 by −0.005 eV (−0.1%), and in DD-RSH-CAM by −0.019 eV (−0.3%).", "DD-RSH-CAM's share of exact exchange comes from the electronic permittivity in r²SCAN, and wasn't made self-consistent. Fitted to the screening in the random-phase approximation on r²SCAN's bands, its inverse range is 1.45 Å⁻¹.", "The search can still miss a lower structure. In 91 settled defects of a random sample, twelve further random starting structures at each charge that they held lowered the least energy at some Fermi level by over 0.1 eV in 11, in r²SCAN's first supercell. The median of those falls was 0.4 eV (17% of the gap), and the largest 1.9 eV. Counting unstable charges too, 27 of 424 states fell by over 0.1 eV. This record's search had one more round than was tested there, and how often that still misses a structure wasn't measured.", "To scale any error here, 0.1 eV is 2% of this crystal's gap in HSE06. The tests and other runs of ours that the methods' notes cite mostly used earlier builds of the programs."], "on r²SCAN": ["Aligned by the mean electrostatic potential, HSE06's valence-band top lies 0.65 eV below r²SCAN's, and its conduction-band bottom 0.08 eV above r²SCAN's, whose gap is 4.35 eV with the supercell's settings. Unless it is said below, a deep level stays put while those edges move, so its depth changes by that edge's shift.", "With r²SCAN, VASP also relaxed the states that are stable or nearly so in a larger supercell, of 240 atoms whose images lie 14.4 Å apart, and corrected them likewise. That changed their energies by +0.20 eV at +4, +0.03 eV at +3, −0.44 eV at +2, −0.15 eV at +1, −0.12 eV at 0, −0.14 eV at −1 and +0.03 eV at −2. The results include those changes, while the structures and the relaxation that follows a capture are the first cell's. Any other charge takes the change of the nearest one that was repeated. Counting from the valence-band top, the first cell alone gave (+4/+1) at 0.79 eV; (+1/0) at 1.47 eV; (0/−2) at 4.54 eV. A still larger cell might move (+4/+2), (+2/+1) and the formation energy by up to as much again, either way.", "The level (+4/+2) takes more than one electron at once (negative U), and there the charge +3 lies 0.79 eV higher. The level (0/−2) takes more than one electron at once, but there the charge −1 lies 0.09 eV higher, so near that a negative U isn't shown.", "At a charge of +4, it has 6 N at 2.10 to 2.21 Å, and 3 Al atoms have moved 0.9 to 1.1 Å away from it. At a charge of +2, it has 3 N at 1.82 to 2.17 Å and 1 B at 2.00 Å, and one Al atom has moved 1.0 Å away from it. At a charge of +1, with one unpaired electron and 55% of the atoms' spin on one Pt, it has 1 B at 1.91 Å, 2 N at 2.06 Å and 4 Al at 2.54 to 2.59 Å, and 2 N atoms have moved 0.8 Å away from it. At a charge of 0, it has 1 B at 1.89 Å, 2 N at 2.07 Å and 4 Al at 2.45 to 2.60 Å, and 2 N atoms have moved 0.8 Å away from it. At a charge of −2, it has 1 B at 1.92 Å, 1 N at 2.25 Å and 3 Al at 2.33 Å, and one N atom has moved 1.9 Å away from it.", "These energies put the crystal 135 meV per atom above its competing phases of other formulas, so it is taken as level with them, which narrows the chemical potentials' range or fixes them. From its element at 0 K, whatever else that would form, it costs 0.25 eV less.", "At a charge of +1 the defect can capture an electron from the conduction-band bottom, which frees 3.59 eV. The atoms then move, by 2.1 amu^½ Å in mass-weighted distance, and give 0.81 eV to phonons, so the emission peaks at 2.79 eV. Of that relaxation, 0.24 eV is the correction for the cell's size, mostly for the ions' polarisation beyond it. The motion and its forces are only those within the cell. By the forces that set off that motion, the phonons' mean energy is 80 meV, and so the Huang–Rhys factor is 10. That makes the band 0.60 eV wide at half its height in the cold, and 0.63 eV at 300 K. The two states' parabolas cross 2.4 eV up, which is the classical barrier to capture without light. Any error in HSE06's gap passes into these energies. Stiff modes rule the phonons' mean energy, so the Huang–Rhys factor is a lower bound. This isn't the light of a transition within Pt's own d or f shells, which wasn't calculated. The electron is taken from its band's edge, though by this method it first traps itself in this crystal, by perhaps 0.32 eV, which would lower the zero-phonon line by as much. In our tests of an earlier version of this method in GaN, emission peaks were 0.15 to 0.9 eV too low, or 4 to 26% of its gap.", "Where Pt has a partly filled d or f shell, its levels are less sure, since r²SCAN misplaces such a shell.", "N₂ is taken as no richer than at 1000 K and 1 bar, and all else is at 0 K. No growth is in equilibrium with so unstable a crystal. ", "The size correction reaches 3.7 eV in the first supercell, so the energy at a charge of +4 and +3 is less sure. The level (+4/+2) lies inside r²SCAN's own valence band, and would leave the gap if it moved with that edge to HSE06's. HSE06 often makes so wide a gap too narrow, by a few tenths of an eV or, in the widest, by over 2 eV, so levels may lie further from one edge or both than is given, and one just inside the true gap may be missed. The edges' error also passes into the formation energies of charged states, and of those with a shallow or localised carrier.", "The chemical potentials rest on energies at 0 K in r²SCAN, by our DFT code, of the elements, the host and any competing phases, each relaxed within its symmetry and searched for lower magnetic states in small cells. Those phases were picked from lists of known and predicted crystals by earlier calculations and learned potentials' estimates, so one may have been missed. Unmeasured cells that seem to be only the host with a little of the guest weren't counted.", "At a charge of −2 it has in effect taken one N's site in the first supercell, so the atom without a site is the host's."], "on HSE06": ["Our DFT code then relaxed the perfect cell and ten of the defect's structures in HSE06, on the same lattice. The perfect cell's atoms moved by up to 0.01 Å, which gained 0.01 eV, and the defect's structures were given the same moves beforehand. The valence-band top and the gap of 5.04 eV are HSE06's by our DFT code for the crystal's own cell, whose atoms were relaxed likewise, but on a k-mesh and with its symmetry kept. That narrowed the gap by 0.04 eV.", "At each structure's end our DFT code searched for a lower electronic state, with the net spin free. The atoms were held in that search, so it can miss a state that is lower only once they have moved. For the states that count it found none more than 0.03 eV lower.", "With r²SCAN, VASP also relaxed the states that are stable or nearly so in a larger supercell, of 240 atoms whose images lie 14.4 Å apart, and corrected them likewise. That changed their energies by +0.20 eV at +4, +0.03 eV at +3, −0.44 eV at +2, −0.15 eV at +1, −0.12 eV at 0, −0.14 eV at −1 and +0.03 eV at −2. HSE06 wasn't run in that cell, and its energies at those charges are given the same changes. A still larger cell might move a level by up to as much again, either way. Any other charge takes the change of the nearest one that was repeated.", "As the Fermi level rises through the gap, the defect's charge goes from +4 to +2, then +1, then 0, then −2. (+4/+2) lies 0.51 eV above the valence-band top and 4.53 eV below the conduction-band bottom. It takes more than one electron at once (negative U), and there the charge +3 lies 0.66 eV higher. (+2/+1) lies 0.78 eV above the valence-band top and 4.27 eV below the conduction-band bottom. (+1/0) lies 1.34 eV above the valence-band top and 3.71 eV below the conduction-band bottom. (0/−2) lies 4.58 eV above the valence-band top and 0.47 eV below the conduction-band bottom. It takes more than one electron at once (negative U), and there the charge −1 lies 0.11 eV higher.", "Counting from the valence-band top, the study from r²SCAN's energies, in HSE06's gap of 5.08 eV on r²SCAN's structure, has (+4/+2) at 0.53 eV; (+2/+1) at 0.96 eV; (+1/0) at 1.49 eV; (0/−2) at 4.62 eV.", "At a charge of +4, it has 6 N at 2.07 to 2.19 Å, and 3 Al atoms have moved 0.9 to 1.1 Å away from it. At a charge of +2, it has 3 N at 1.82 to 2.14 Å and 1 B at 2.01 Å, and one Al atom has moved 1.0 Å away from it. At a charge of +1, with one unpaired electron and 49% of the atoms' spin on one Pt, it has 1 B at 1.93 Å, 2 N at 2.05 Å and 4 Al at 2.55 to 2.60 Å, and 2 N atoms have moved 0.8 Å away from it. At a charge of 0, it has 1 B at 1.90 Å, 2 N at 2.06 Å and 4 Al at 2.46 to 2.60 Å, and 2 N atoms have moved 0.8 Å away from it. At a charge of −2, it has 1 B at 1.93 Å, 1 N at 2.22 Å and 3 Al at 2.31 to 2.35 Å, and one N atom has moved 1.9 Å away from it.", "The defect's own relaxation in HSE06 gained 0.05 eV at +4, 0.05 eV at +3, 0.03 eV at +2, 0.02 eV at +1, 0.02 eV at 0, 0.01 eV at −1, 0.01 eV at −2, 0.01 eV at −3 and 0.01 eV at −4.", "At a charge of +1 the defect can capture an electron from the conduction-band bottom, which frees 3.71 eV. The atoms then move, by 2.2 amu^½ Å in mass-weighted distance, and give 0.87 eV to phonons, so the emission peaks at 2.84 eV. Of that relaxation, 0.24 eV is the correction for the cell's size, mostly for the ions' polarisation beyond it. The motion and its forces are only those within the cell. By the forces that set off that motion, the phonons' mean energy is 81 meV, and so the Huang–Rhys factor is 11. That makes the band 0.62 eV wide at half its height in the cold, and 0.65 eV at 300 K. The two states' parabolas cross 2.3 eV up, which is the classical barrier to capture without light. Any error in HSE06's gap passes into these energies. Stiff modes rule the phonons' mean energy, so the Huang–Rhys factor is a lower bound. This isn't the light of a transition within Pt's own d or f shells, which wasn't calculated. This hybrid's light, as it's calculated here, wasn't checked against measurement.", "Where Pt has a partly filled d or f shell, its levels are less sure, since its starting structures and spins come from semilocal functionals, and a hybrid too can misplace such a shell.", "HSE06 often makes so wide a gap too narrow, by a few tenths of an eV or, in the widest, by over 2 eV, so levels may lie further from one edge or both than is given, and one just inside the true gap may be missed.", "At a charge of −2 it has in effect taken one N's site in the first supercell, so the atom without a site is the host's."], "on DD-RSH-CAM": ["Our DFT code then relaxed the perfect cell and ten of the defect's structures in DD-RSH-CAM, on the same lattice. The perfect cell's atoms hardly moved. The valence-band top and the gap of 5.89 eV are DD-RSH-CAM's by our DFT code for the crystal's own cell, whose atoms were relaxed likewise, but on a k-mesh and with its symmetry kept. That hardly changed the gap. DD-RSH-CAM's share of exact exchange falls from 100% at short range to 23% at long range, which is the inverse of the crystal's electronic permittivity, and is half way between at 0.3 Å.", "At each structure's end our DFT code searched for a lower electronic state, with the net spin free. The atoms were held in that search, so it can miss a state that is lower only once they have moved. For the states that count it found none more than 0.03 eV lower.", "With r²SCAN, VASP also relaxed the states that are stable or nearly so in a larger supercell, of 240 atoms whose images lie 14.4 Å apart, and corrected them likewise. That changed their energies by +0.20 eV at +4, +0.03 eV at +3, −0.44 eV at +2, −0.15 eV at +1, −0.12 eV at 0, −0.14 eV at −1 and +0.03 eV at −2. DD-RSH-CAM wasn't run in that cell, and its energies at those charges are given the same changes. A still larger cell might move a level by up to as much again, either way. Any other charge takes the change of the nearest one that was repeated.", "As the Fermi level rises through the gap, the defect's charge goes from +4 to +2, then +1, then 0, then −2, then −4. (+4/+2) lies 1.09 eV above the valence-band top and 4.81 eV below the conduction-band bottom. It takes more than one electron at once (negative U), and there the charge +3 lies 0.56 eV higher. (+2/+1) lies 1.24 eV above the valence-band top and 4.66 eV below the conduction-band bottom. (+1/0) lies 1.91 eV above the valence-band top and 3.98 eV below the conduction-band bottom. (0/−2) lies 5.26 eV above the valence-band top and 0.63 eV below the conduction-band bottom. It takes more than one electron at once, but there the charge −1 lies 0.04 eV higher, so near that a negative U isn't shown. (−2/−4) lies 5.69 eV above the valence-band top and 0.21 eV below the conduction-band bottom. It takes more than one electron at once (negative U), and there the charge −3 lies 0.18 eV higher.", "Counting from the valence-band top, the study from r²SCAN's energies, in HSE06's gap of 5.1 eV, has (+4/+2) at 0.53 eV; (+2/+1) at 0.96 eV; (+1/0) at 1.49 eV; (0/−2) at 4.62 eV. That puts (+4/+2) 4.56 eV, (+2/+1) 4.13 eV, (+1/0) 3.59 eV and (0/−2) 0.47 eV below HSE06's conduction-band bottom.", "At a charge of +4, it has 6 N at 2.07 to 2.19 Å, and 3 Al atoms have moved 0.9 to 1.1 Å away from it. At a charge of +2, it has 3 N at 1.82 to 2.14 Å and 1 B at 2.02 Å, and one Al atom has moved 1.0 Å away from it. At a charge of +1, with one unpaired electron and 52% of the atoms' spin on one Pt, it has 1 B at 1.93 Å, 2 N at 2.05 Å and 4 Al at 2.56 to 2.59 Å, and 2 N atoms have moved 0.8 Å away from it. At a charge of 0, it has 1 B at 1.90 Å, 2 N at 2.06 Å and 4 Al at 2.46 to 2.60 Å, and 2 N atoms have moved 0.8 Å away from it. At a charge of −2, it has 1 B at 1.92 Å, 1 N at 2.21 Å and 3 Al at 2.33 Å, and one N atom has moved 1.9 Å away from it.", "The defect's own relaxation in DD-RSH-CAM gained 0.07 eV at +4, 0.06 eV at +3, 0.04 eV at +2, 0.03 eV at +1, 0.02 eV at 0, 0.02 eV at −1, 0.02 eV at −2, 0.02 eV at −3 and 0.02 eV at −4.", "At a charge of +1 the defect can capture an electron from the conduction-band bottom, which frees 3.98 eV. The atoms then move, by 2.3 amu^½ Å in mass-weighted distance, and give 0.92 eV to phonons, so the emission peaks at 3.06 eV. Of that relaxation, 0.24 eV is the correction for the cell's size, mostly for the ions' polarisation beyond it. The motion and its forces are only those within the cell. By the forces that set off that motion, the phonons' mean energy is 82 meV, and so the Huang–Rhys factor is 11. That makes the band 0.65 eV wide at half its height in the cold, and 0.67 eV at 300 K. The two states' parabolas cross 2.5 eV up, which is the classical barrier to capture without light. Any error in DD-RSH-CAM's gap passes into these energies. Stiff modes rule the phonons' mean energy, so the Huang–Rhys factor is a lower bound. This isn't the light of a transition within Pt's own d or f shells, which wasn't calculated. This hybrid's light, as it's calculated here, wasn't checked against measurement.", "Where Pt has a partly filled d or f shell, its levels are less sure, since its starting structures and spins come from semilocal functionals, and a hybrid too can misplace such a shell. That near the conduction-band bottom, and at so high a charge, (−2/−4) may not lie in the gap at all, given the error of the correction for the cell's size.", "In the study in r²SCAN, the last electron at a charge of −4 is bound hardly more deeply, if at all, than one that traps itself in the perfect crystal, which gains perhaps 0.32 eV with its self-interaction avoided. So it may belong or pass to the host, and that charge may not be stable.", "At a charge of −2 and −4 it has in effect taken one N's site in the first supercell, so the atom without a site is the host's."]}, "run_times": ["HSE06 single point, with a search for lower states, in our DFT code, 2 runs (96 to 97 atoms): 156 to 222 s each on 8 vCPUs (AMD EPYC, Intel Xeon).", "HSE06 relaxation, with a search for lower states, in our DFT code, 11 runs (96 to 97 atoms): 151 to 3,080 s each on 8 vCPUs (AMD EPYC, Intel Xeon).", "HSE06 band edges of the host in our DFT code (16 atoms): 18 s on 16 vCPUs (AMD EPYC).", "HSE06 relaxation of the host's own cell in our DFT code (16 atoms): 50 s on 8 vCPUs (AMD EPYC).", "HSE06 band edges of the host in our DFT code (16 atoms): 128 s on 8 vCPUs (Intel Xeon).", "DD-RSH-CAM single point, with a search for lower states, in our DFT code, 2 runs (96 to 97 atoms): 243 to 311 s each on 8 vCPUs (AMD EPYC, Intel Xeon).", "DD-RSH-CAM relaxation, with a search for lower states, in our DFT code, 11 runs (96 to 97 atoms): 151 to 3,242 s each on 8 vCPUs (AMD EPYC, Intel Xeon).", "DD-RSH-CAM band edges of the host in our DFT code (16 atoms): 27 s on 16 vCPUs (AMD EPYC).", "DD-RSH-CAM relaxation of the host's own cell in our DFT code (16 atoms): 93 s on 8 vCPUs (AMD EPYC).", "DD-RSH-CAM band edges of the host in our DFT code (16 atoms): 83 s on 8 vCPUs (AMD EPYC).", "HSE06 single point of a reference in our DFT code (1 atoms): 16 s on 8 vCPUs (AMD EPYC).", "r²SCAN single point, with a search for lower states, in our DFT code, 6 runs (96 to 97 atoms): 27 to 163 s each on 8 vCPUs (AMD EPYC, Intel Xeon).", "r²SCAN single point of a reference in our DFT code (1 atoms): 3 s on 8 vCPUs (AMD EPYC).", "G₀W₀ of the host in our DFT code (16 atoms): 15 s on 16 vCPUs (AMD EPYC).", "G₀W₀ of a doped supercell in our DFT code, 4 runs (97 atoms): 45 to 122 s each on 16 vCPUs (AMD EPYC)."]}